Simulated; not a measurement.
{"material": "ZnO with Mg on 16.7% of the cation sites, as a (0001) film at -1% biaxial strain", "series": ["ZnO with 8 Mg on cation sites, in a cell of 48 formula units, as a film: the strain changes", "ZnO with n Mg on cation sites, in a cell of 48 formula units, as a film at -1% strain: the number n changes"], "method": "Plane-wave PAW DFT in our DFT code, with static nuclei, in a neutral periodic cell of 48 formula units, Zn40Mg8O48. Structures were searched with the learned potential PET-MAD, which also proposed the steps, and relaxed on r²SCAN+rVV10's forces at the k-point (¼, ¼, ¼). Values in r²SCAN, PBEsol and LDA are each relaxed again in that functional, on its own lattice, and HSE06's are single points on the r²SCAN+rVV10 structures. Energies, gaps and charges are taken on four k-points that include Γ, after a search for lower electronic states, which also tries spin in the main method, and in the others if the gap is narrow. A gap is between the last filled and the first empty level there, a defect's included. The smooth cutoff is centred at 570 eV, or 510 eV in HSE06. The film is a bulk cell with no surfaces, whose plane is held at this strain from the same composition's stress-free wurtzite phase (positive is tensile). Its height is free. The cations are in one fixed quasi-random arrangement. Coordinations are Hoppe's effective ones, with their weighted bond lengths. The layered structure is the wurtzite's own cell, relaxed with each column's mean buckling held at zero, so it needn't be a minimum. Two cells' levels are lined up by the mean electrostatic potential at their O atoms. There is no vibrational, surface or interface energy.", "known_errors": ["The checks against measurements give mean differences, for r²SCAN+rVV10 unless another method is named. Our marks were set beforehand. A value's is in brackets, and changes between compositions or stresses have to be within 50% of their size, with 80% going the right way.", "The lattice constant a, against AlScN and GaScN films: 0.8% off on 13 values (mark 1%); the changes are 31% off; 9 of 9 go the right way. This met our marks.", "The ratio c/a, against AlScN, AlBN, GaScN and ZnMgO films: 0.9% off on 20 values (mark 1.5%); the changes are 33% off; 12 of 12 go the right way. This met our marks.", "The HSE06 gap, against AlScN, AlBN, AlYN and ZnMgO films: 12% off on 13 values (mark 10%); the changes are 39% off; 7 of 8 go the right way. This missed our marks.", "The dopant's share past which rock salt is lower than wurtzite, against where it first appears in films: 33% off on 4 values (mark 25%). This missed our marks. It's 49% against 35 to 40% in AlScN, 37% against 58% in ZnMgO, and 19% against 30% in AlCrN.", "Other dopants weren't checked, nor the effects of vacancies or strain.", "VASP's r²SCAN+rVV10 differs by 1% on 7 energies (of 339 meV per formula unit on average).", "In undoped crystals, on 33 energies (of 350 meV per formula unit on average), the differences from the RPA are 3% for r²SCAN+rVV10, 5% for r²SCAN, 9% for PBEsol, 6% for LDA and 4% for HSE06.", "A doped cell's stress-free phases are searched twice, the second time harder. So a lower form may remain.", "Another quasi-random arrangement of the dopants changed 36 energies between phases by 5% on average, and 27 meV per formula unit at most."], "energy_over_the_wurtzite_phase_meV_per_formula_unit": {"layered hexagonal (held flat)": {"r²SCAN+rVV10": 280.1, "r²SCAN": 280.6, "PBEsol": 273.1, "LDA": 296.2, "HSE06": 332.7, "methods_agree_on_the_sign": "yes"}}, "lowest_of_these": {"r²SCAN+rVV10": "wurtzite", "r²SCAN": "wurtzite", "PBEsol": "wurtzite", "LDA": "wurtzite", "HSE06": "wurtzite"}, "changes": {"from": "ZnO with Mg on 16.7% of the cation sites, as a (0001) film at 0% biaxial strain", "the layered hexagonal (held flat) phase's energy over the wurtzite phase's, in meV per formula unit": {"r²SCAN+rVV10": 54.5, "r²SCAN": 55.0, "PBEsol": 51.7, "LDA": 57.0, "HSE06": 72.1, "methods_agree_on_the_sign": "yes"}, "the wurtzite phase's gap, in eV": {"r²SCAN+rVV10": -0.01, "r²SCAN": -0.01, "PBEsol": -0.02, "LDA": -0.02, "HSE06": -0.01, "methods_agree_on_the_sign": "too close to tell"}, "the wurtzite phase's last filled and first empty levels, in eV": {"HSE06": [0.04, 0.04]}}, "phases": {"wurtzite": {"search": "PET-MAD relaxed 17 starts, of which 17 kept this phase, and r²SCAN+rVV10 refined 1.", "r²SCAN+rVV10": {"a_A": 3.199, "c_A": 5.234, "c_over_a": 1.636, "mean_u": 0.3758, "least_and_most_buckling_of_a_column_A": [0.65, 0.66], "volume_per_cation_site_A3": 23.2, "by_element": {"Zn": {"coordination": 4.0, "bond_A": 1.962, "bader_charge_e": 1.28}, "Mg": {"coordination": 4.0, "bond_A": 1.951, "bader_charge_e": 1.74}, "O": {"coordination": 4.0, "bond_A": 1.96, "bader_charge_e": -1.36}}, "mean_stress_in_the_plane_GPa": -2.2}, "r²SCAN": {"a_A": 3.208, "c_A": 5.247}, "PBEsol": {"a_A": 3.204, "c_A": 5.251}, "LDA": {"a_A": 3.163, "c_A": 5.191}, "gap_eV": {"r²SCAN+rVV10": 1.61, "r²SCAN": 1.66, "PBEsol": 1.09, "LDA": 1.19, "HSE06": 2.95}}, "layered hexagonal (held flat)": {"r²SCAN+rVV10": {"a_A": 3.199, "c_A": 4.749, "c_over_a": 1.484, "mean_u": 0.5, "least_and_most_buckling_of_a_column_A": [0.0, 0.0], "volume_per_cation_site_A3": 21.05, "by_element": {"Zn": {"coordination": 3.2, "bond_A": 1.885, "bader_charge_e": 1.29}, "Mg": {"coordination": 4.0, "bond_A": 1.929, "bader_charge_e": 1.74}, "O": {"coordination": 3.3, "bond_A": 1.891, "bader_charge_e": -1.37}}, "mean_stress_in_the_plane_GPa": -21.9}, "r²SCAN": {"a_A": 3.208, "c_A": 4.922}, "PBEsol": {"a_A": 3.204, "c_A": 4.97}, "LDA": {"a_A": 3.163, "c_A": 4.792}, "gap_eV": {"r²SCAN+rVV10": 1.97, "r²SCAN": 1.89, "PBEsol": 1.34, "LDA": 1.54, "HSE06": 3.32}, "last_filled_and_first_empty_levels'_shifts_from_the_wurtzite_phase_eV": {"HSE06": [0.1, 0.47]}}}, "r²SCAN+rVV10_structure_of_the_wurtzite_phase": {"cell_A": [[9.598, 0.0, 0.0], [0.0, 11.083, 0.0], [0.0, 0.0, 10.468]], "fractional_positions": {"Zn": "0.0001 0.9997 0.9990; 0.1668 0.2499 0.9996; 0.9996 0.1665 0.2495; 0.1667 0.4168 0.2499; 0.9995 0.9995 0.4995; 0.1664 0.2503 0.4993; 0.0003 0.1674 0.7496; 0.1688 0.4172 0.7494; 0.0011 0.5002 0.0003; 0.1664 0.7501 0.0004; 0.0000 0.6673 0.2492; 0.1652 0.9168 0.2501; 0.9990 0.4989 0.4998; 0.1661 0.7503 0.4999; 0.0000 0.6671 0.7491; 0.1666 0.9170 0.7495; 0.3331 0.9998 0.0008; 0.5004 0.2509 0.0002; 0.3334 0.1676 0.2504; 0.5012 0.4165 0.2511; 0.5002 0.2498 0.4997; 0.3339 0.1652 0.7499; 0.3341 0.4996 0.0025; 0.4983 0.7506 0.0011; 0.5012 0.9165 0.2503; 0.5005 0.7497 0.5007; 0.4991 0.9160 0.7504; 0.8329 0.2496 0.9997; 0.6673 0.1651 0.2501; 0.6667 0.9991 0.5007; 0.8332 0.2504 0.5005; 0.6664 0.1670 0.7499; 0.8339 0.4177 0.7510; 0.6654 0.4998 0.0016; 0.8345 0.7504 0.9998; 0.8333 0.9167 0.2496; 0.6682 0.5002 0.5011; 0.8325 0.7492 0.4999; 0.6669 0.6670 0.7508; 0.8342 0.9165 0.7502", "Mg": "0.3333 0.0000 0.4987; 0.4996 0.4162 0.7493; 0.3325 0.6684 0.2501; 0.3326 0.5003 0.4999; 0.3324 0.6663 0.7502; 0.6665 0.9999 0.9986; 0.8332 0.4157 0.2485; 0.6664 0.6674 0.2484", "O": "0.9997 0.0002 0.1870; 0.1666 0.2502 0.1875; 0.9997 0.1665 0.4376; 0.1670 0.4170 0.4381; 0.0000 0.0005 0.6875; 0.1674 0.2500 0.6877; 0.0000 0.1667 0.9374; 0.1675 0.4168 0.9378; 0.9993 0.4998 0.1883; 0.1668 0.7503 0.1880; 0.9996 0.6662 0.4377; 0.1670 0.9171 0.4380; 0.0007 0.4999 0.6878; 0.1672 0.7500 0.6881; 0.0002 0.6666 0.9372; 0.1669 0.9167 0.9375; 0.3333 0.0001 0.1890; 0.5007 0.2501 0.1882; 0.3333 0.1661 0.4381; 0.4996 0.4173 0.4397; 0.3334 0.9994 0.6858; 0.4999 0.2503 0.6880; 0.3337 0.1665 0.9380; 0.4997 0.4169 0.9366; 0.3340 0.5014 0.1904; 0.4995 0.7495 0.1891; 0.3330 0.6662 0.4375; 0.4995 0.9167 0.4384; 0.3351 0.5009 0.6870; 0.4990 0.7491 0.6889; 0.3329 0.6661 0.9376; 0.5001 0.9171 0.9384; 0.6668 0.9995 0.1858; 0.8331 0.2499 0.1877; 0.6669 0.1660 0.4380; 0.8331 0.4162 0.4358; 0.6666 0.9997 0.6888; 0.8333 0.2508 0.6882; 0.6663 0.1660 0.9380; 0.8333 0.4170 0.9391; 0.6677 0.5006 0.1894; 0.8328 0.7499 0.1878; 0.6664 0.6663 0.4360; 0.8330 0.9162 0.4375; 0.6663 0.4998 0.6890; 0.8331 0.7500 0.6876; 0.6662 0.6670 0.9392; 0.8327 0.9170 0.9379"}}, "run_times": ["one phase's search with PET-MAD, and its r²SCAN+rVV10 relaxations in our DFT code (96 atoms): 92 s on 4 vCPUs (AMD EPYC).", "one phase's search with PET-MAD, and its r²SCAN+rVV10 relaxations in our DFT code (96 atoms): 80 s on 8 vCPUs (AMD EPYC).", "one phase's r²SCAN+rVV10 relaxations in our DFT code as a clamped film, with starts and steps from PET-MAD (96 atoms): 124 s on 8 vCPUs (AMD EPYC).", "one route's r²SCAN+rVV10 relaxations and elastic bands in our DFT code, with starts and steps from PET-MAD (96 atoms): 2,125 s on 8 vCPUs (Intel Xeon).", "r²SCAN+rVV10 single points in our DFT code, with a search for lower electronic states and Bader charges (96 atoms): 870 s on 8 vCPUs (Intel Xeon).", "the phases, bands and saddle relaxed again in r²SCAN, in our DFT code, with steps from PET-MAD (96 atoms): 742 s on 8 vCPUs (Intel Xeon).", "r²SCAN single points in our DFT code, with a search for lower electronic states (96 atoms): 143 s on 8 vCPUs (Intel Xeon).", "the phases, bands and saddle relaxed again in PBEsol, in our DFT code, with steps from PET-MAD (96 atoms): 490 s on 8 vCPUs (Intel Xeon).", "PBEsol single points in our DFT code, with a search for lower electronic states (96 atoms): 74 s on 8 vCPUs (AMD EPYC).", "the phases, bands and saddle relaxed again in LDA, in our DFT code, with steps from PET-MAD (96 atoms): 1,248 s on 8 vCPUs (Intel Xeon).", "LDA single points in our DFT code, with a search for lower electronic states (96 atoms): 76 s on 8 vCPUs (AMD EPYC).", "HSE06 single points in our DFT code, with a search for lower electronic states (96 atoms): 726 s on 16 vCPUs (AMD EPYC)."]}